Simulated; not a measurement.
{"material": "amorphous Al₄₉Si₃₂P₁₉ oxide", "nominal_atomic_percent": {"Al": 17.19, "O": 64.91, "P": 6.67, "Si": 11.23}, "how_its_cells_were_made": "The learned potential PET-MAD-S 1.6 cooled 6 melts of about 101 atoms (starting temperature 3800 to 4300 K) at 84 to 95 K/ps, with its pressure corrected to DFT's, to 45% of their starting temperature, and then to 300 K in a few ps. VASP, in r²SCAN+rVV10 without spin, then relaxed each glass's atoms and volume at 0 K. Springs kept the hot anions from pairing. So fast a quench leaves more disorder than a real glass has, and the composition may really crystallise or unmix.", "cells": 6, "density": {"method": "The volume that VASP's r²SCAN+rVV10 gave after the learned potential's quench.", "known_error": "It was 4% from the measured density (root mean square) in 45 oxide glasses and dense films.", "g_per_cm3": 2.55}, "thermal_conductivity": {"method": "Calculated by the harmonic theory of Allen and Feldman, in r²SCAN+rVV10 without spin, by our plane-wave PAW DFT code. That relaxed each cell's atoms again at its volume, to 0.003 eV/Å, and found its force constants by perturbation theory, at 500 eV and Γ. They were interpolated to 4×4×4 wavevectors, with the long-ranged forces of the Born charges. A mode's diffusivity sums its couplings to the others by the heat flux, and we gave that sum's delta function a Gaussian's standard deviation of 1.5 meV, which is four spacings of the lower half of the modes. The modes have Bose–Einstein statistics, and the structure is frozen at every temperature. Anharmonicity, the long free paths of sound waves, any electrons' heat and a film's interfaces are left out.", "known_error": "It usually reads low, and it failed its check on films. For about 55 bulk oxide glasses at room temperature, it gave a median 0.8 of the measured value, and 0.65 to 1.1 for eight in ten. About a quarter of those were measured as diffusivities, which we multiplied by our own heat capacities. For 19 oxide and nitride films the median was 0.8 too, but that range was 0.5 to 1.6, and it predicted the changes between one laboratory's films no better than assuming none. In–Zn and In–Ga–Zn oxides read 0.45 to 0.75, and no oxide of Hf or Zr could be checked. Other temperatures are nearly unchecked, and the cold values can be much lower still, as Si₃N₄'s was at 100 K.", "numerical_tests": "In tests on three to fourteen oxide cells each, other k-points, a higher cutoff or HSE06 moved the value at 300 K by under 2%. Twice the atoms moved Al₂O₃'s by 2%, and SiO₂'s by −1 ± 8%. VASP's force constants, with our own sum, agreed within 3% in two cells.", "at_300_k_w_per_m_k": 0.959, "its_standard_error_over_the_cells": 0.02, "by_cell_at_300_k_w_per_m_k": {"1": 0.905, "2": 0.937, "3": 1.01, "4": 1.01, "5": 0.916, "6": 0.987}, "thermal_diffusivity_at_300_k_mm2_per_s": 0.501, "by_temperature_w_per_m_k": {"100 K": 0.457, "150 K": 0.648, "200 K": 0.785, "250 K": 0.885, "300 K": 0.959, "400 K": 1.06, "500 K": 1.12, "600 K": 1.16}}, "minimum_thermal_conductivity": {"method": "Cahill and Pohl's formula, for comparison, with the speeds of sound from Voigt's averages of VASP's r²SCAN+rVV10 elastic constants. For those a learned potential proposed how the ions follow a strain.", "known_error": "For about 75 oxides and nitrides, the value at 300 K was a median 1.0 times the measured one, and 0.7 to 1.6 for eight in ten. Such cells' Young's moduli average about a fifth under the measured ones, so the speeds are probably a tenth low.", "longitudinal_and_transverse_speeds_km_per_s": [6.33, 3.66], "at_300_k_w_per_m_k": 1.1, "at_high_temperature_w_per_m_k": 1.4}, "thermodynamics": {"method": "Our harmonic sums over the same r²SCAN+rVV10 modes of our DFT code, at constant volume.", "known_error": "They weren't checked against measurements. They leave out anharmonicity, expansion, the glass transition and the configurational entropy.", "heat_capacity_j_per_g_k": {"100 K": 0.259, "150 K": 0.415, "200 K": 0.549, "250 K": 0.66, "300 K": 0.752, "400 K": 0.889, "500 K": 0.981, "600 K": 1.04}, "vibrational_entropy_at_300_k_j_per_k_and_mole_of_atoms": 14.1, "zero_point_energy_mev_per_atom": 100.0}, "vibrations": {"method": "Our sums over the same harmonic r²SCAN+rVV10 modes and Allen–Feldman diffusivities of our DFT code, with the cells pooled. A participation ratio is 1 where all atoms share a mode's energy equally.", "known_error": "They weren't checked against measurements. In four cells of various glasses, VASP's wavenumbers agreed within about 5 cm⁻¹ (root mean square). So small a cell describes the lowest band poorly, and overstates a localised mode's participation ratio.", "columns": ["per cent of the modes", "their mean diffusivity in mm²/s", "per cent of the conductivity at 300 K", "their mean participation ratio at Γ", "per cent of the infrared intensity at Γ, by the Born charges of every cell"], "by_wavenumber_per_cm": {"0 to 100": [5.0, 0.95, 15.4, 0.48, 0.2], "100 to 200": [12.3, 0.718, 27.7, 0.51, 0.9], "200 to 300": [12.5, 0.571, 20.7, 0.47, 2.9], "300 to 400": [12.7, 0.45, 14.9, 0.44, 5.7], "400 to 500": [11.3, 0.323, 8.3, 0.44, 9.8], "500 to 600": [8.4, 0.313, 5.0, 0.37, 6.6], "600 to 700": [7.5, 0.322, 3.7, 0.35, 7.6], "700 to 800": [8.2, 0.23, 2.3, 0.27, 9.4], "800 to 900": [3.4, 0.11, 0.4, 0.12, 6.0], "900 to 1000": [2.6, 0.088, 0.2, 0.07, 8.8], "1000 to 1100": [6.9, 0.148, 0.5, 0.14, 20.0], "1100 to 1200": [6.7, 0.234, 0.6, 0.17, 16.9], "1200 to 1300": [2.3, 0.255, 0.2, 0.1, 4.7], "1300 to 1400": [0.2, 0.029, 0.0, 0.02, 0.5]}}, "dielectric_response": {"method": "Perturbation theory in r²SCAN+rVV10 by our DFT code, on a shifted 2×2×2 mesh, with the ions' part from the harmonic modes at Γ. One soft mode can dominate that part in a cell, so these are medians over every cell.", "known_error": "These weren't themselves checked against measurements. In 356 oxide cells both constants were a median 2% above those of a method in VASP, whose static constant erred by about 25% against measured oxides. That one was 1.6 to 1.8 times too high for five of nine films with much La or Zr, and only 0.4 to 0.6 of the four highest measured constants, those of Nb₂O₅, SrTa₂O₆, LaLuO₃ and a bismuth borate.", "electronic_dielectric_constant": 2.35, "static_dielectric_constant": 5.28, "mean_born_charges_e": {"Al": 2.75, "O": -1.64, "P": 3.54, "Si": 3.2}}, "run_times": ["r²SCAN+rVV10 relaxation, perturbation theory with a field and Allen–Feldman sums in our DFT code, 6 runs (100 to 102 atoms): 327 to 500 s each on 16 vCPUs (AMD EPYC)."]}